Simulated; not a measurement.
{"formula": "C5H6AgClN2O4", "space_group": "P-1", "property": "refractive index and optical absorption", "method": {"name": "r²SCAN+rVV10 by independent particles, moved to HSE06's gap, without excitons, local fields, phonons or spin–orbit coupling", "program": "dft", "known_error": "In our tests on 54 crystals with direct gaps over 1.2 eV, it missed the refractive index measured below the gap by 3% on average, while Abbe numbers were about a quarter too high, and absorption near the edge was often only half the measured."}, "notes": ["Local fields would lower the index and the absorption most for light polarised perpendicular to its chains.", "Coordinates of k are in the reciprocal axes of the conventional cell.", "The remaining notes are on the crystal's structure and ground state.", "r²SCAN+rVV10 puts Cu's and Ag's filled d levels too high, so such a compound's gap is typically 0.6 to 1.1 eV too narrow, and can close."], "structure": {"cell": {"a": 4.991, "b": 8.864, "c": 9.461, "alpha": 93.17, "beta": 97.54, "gamma": 100.96}, "sites": [["Ag", "1a", 0, 0, 0], ["Ag", "1h", 0.5, 0.5, 0.5], ["C", "2i", 0.0312, 0.1967, 0.3619], ["C", "2i", 0.0272, 0.3895, 0.1942], ["C", "2i", 0.1155, 0.2567, 0.2377], ["C", "2i", 0.1439, 0.5467, 0.7275], ["C", "2i", 0.1398, 0.7321, 0.5659], ["O", "2i", 0.1664, 0.7992, 0.1898], ["O", "2i", 0.3991, 0.056, 0.8424], ["O", "2i", 0.4267, 0.2395, 0.6691], ["O", "2i", 0.4832, 0.6763, 0.084], ["N", "2i", 0.2306, 0.6064, 0.6098], ["N", "2i", 0.274, 0.1843, 0.1565], ["H", "2i", 0.0967, 0.0949, 0.4009], ["H", "2i", 0.0925, 0.4423, 0.1006], ["H", "2i", 0.2147, 0.4438, 0.759], ["H", "2i", 0.2071, 0.7751, 0.4688], ["H", "2i", 0.3776, 0.2522, 0.0896], ["H", "2i", 0.397, 0.1205, 0.2098], ["Cl", "2i", 0.4557, 0.7942, 0.1911]], "relaxed_in": "r²SCAN+rVV10", "starting_structure": "a measured one from the Crystallography Open Database"}, "values": {"refractive_index_at_long_wavelengths": 1.75, "electronic_permittivity": 3.07, "refractive_index_at_589_nm": 1.79, "refractive_index_at_589_nm_by_polarisation": {"at 45° from a": 1.61, "at 42° from b": 1.79, "another way at 45° from a": 1.96}, "birefringence_at_long_wavelengths": 0.299, "birefringence_at_589_nm": 0.346, "abbe_number": 26, "onset_of_direct_absorption_at_1_per_μm_eV": 4.1, "onset_above_band_gap_eV": 0.03, "onset_of_direct_absorption_at_10_per_μm_eV": 4.4, "direct_absorption_at_589_nm_per_μm": 0, "efficiency_of_an_ideal_solar_cell_0.5_μm_thick_by_direct_absorption_percent": 0.0}, "ground_state": {"method": "r²SCAN+rVV10", "program": "dft", "energy_above_hull_meV_per_atom": 631, "magnetic_order": "none"}, "notes_on_the_results": {"notes": ["Every transition is moved up by 1.04 eV, which makes the least direct gap 4.10 eV, as in HSE06. The band gap in HSE06 is 4.07 eV, and without phonons nothing is absorbed between the two.", "The transition across r²SCAN+rVV10's least direct gap, at the zone-boundary point k = (0.5, −0.5, 0), is weak: its Kane energy 2|p|²/m is 0.84 eV, as a mean over polarisations. The first transition at that point whose mean Kane energy is 1 eV or more lies 1.69 eV higher.", "Some polarisation reaches 1 per μm at 4.10 eV, and at 4.37 eV all of them do, a spread of 0.27 eV. The first polarisation lies at 44° from a and the last at 42° from b, 83° apart.", "Up to 11 eV, the mean ε₂, smoothed, has peaks of 2.0 at 4.6 eV, 2.8 at 6.5 eV and 2.6 at 9.8 eV.", "The onsets share the error of HSE06's gap. In our tests on crystals other than halides to which it gave 4 to 6 eV, HSE06 missed 14 measured band gaps by 0.4 eV on average, nearly always too narrow, and 28 edges of absorption by as much, either way."]}, "run_times": {"this_property": ["HSE06 single point with band energies (38 atoms, 16 k-points, bands at 4 k-points): 31 s on 16 vCPUs (AMD EPYC).", "r²SCAN+rVV10 single point with independent-particle optics, 2 runs (38 atoms, 54 k-points): 29 s (1 k-point for the optics, 55 empty bands) and 4.6 min (96 empty bands) on 16 vCPUs (AMD EPYC).", "Together these used 90 vCPU-minutes."]}}